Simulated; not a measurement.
{"formula": "CdGaIO6", "space_group": "P-31c", "property": "Bader charges", "method": {"name": "r²SCAN, with Bader's analysis of the density", "program": "our DFT code", "known_error": "In our tests on over 100 crystals, our DFT code's and VASP's mean charges of an element differed by 0.01 e in the median, and by about 0.3 e at most, in perchlorates, where our DFT code's match a calculation with all the electrons."}, "notes": ["A Bader charge is not an oxidation state: in a salt it's usually smaller, and in an alloy it also counts how the atoms share the space.", "Our own script averages the atoms' charges, and gives any maximum of the density on a bond between two like atoms of a non-metal or metalloid to those atoms.", "The values leave out spin–orbit coupling.", "The remaining notes are on the crystal's structure and ground state.", "The gap of an oxide of Zn, Cd, In or tetravalent Sn in r²SCAN is often half the real one."], "structure": {"cell": {"a": 5.098, "c": 9.68}, "sites": [["Cd", "2b", 0, 0, 0], ["Ga", "2c", "1/3", "2/3", 0.25], ["I", "2d", "2/3", "1/3", 0.25], ["O", "12i", 0.0137, 0.3756, 0.6408]], "relaxed_in": "r²SCAN", "starting_structure": "a calculated one from the Alexandria database"}, "values": {"mean_charges_e": {"Cd": 1.46, "Ga": 2.03, "I": 3.64, "O": -1.19}, "mean_basin_volumes_Å3": {"Cd": 14.5, "Ga": 7.0, "I": 8.4, "O": 13.2}}, "ground_state": {"method": "r²SCAN", "program": "our DFT code", "energy_above_hull_meV_per_atom": 0, "magnetic_order": "none"}, "run_times": {"this_property": ["Our DFT code, r²SCAN single point with Bader charges (18 atoms, 256 k-points): 51 s on 4 vCPUs (Intel Xeon)."]}}